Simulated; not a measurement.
{"formula": "VPt", "space_group": "P4/mmm", "property": "phonon spectrum", "method": {"name": "harmonic phonons by finite displacements in r²SCAN", "program": "The DFT code for the forces and phonopy 4.13 for the interpolation, with our own scripts for the force constants and sums", "known_error": "In our tests on crystals that r²SCAN makes magnetic metals, the highest optical frequency at Γ, without any longitudinal shift, was typically 4% from the measured one and at worst 19% (12 crystals), but it gave a stable ferromagnet (hcp Co) a large imaginary mode in two programs."}, "notes": ["The force constants are from frozen waves at 8 distinct wavevectors, on a superlattice that is at least 7 Å across.", "The electrons are smeared by 0.15 eV, which weakens any anomaly that comes from the Fermi surface.", "On a superlattice under 10 Å across the displacements may be off by 5% or more, since it has few of the long waves on which they rest.", "The sums over the modes are given whether or not the crystal survives to each temperature, and leave out anharmonicity, thermal expansion, the electrons' part and the spins' part.", "The k-points can move a metal's low modes far: in our tests a denser mesh raised one by half in one metal, and made a large imaginary one real in another.", "The spectrum is that of this magnetic state, and weak moments that the real metal lacks could hide an instability.", "An instability that the Fermi surface causes between the calculated wavevectors could be missed, as could a weak one to a uniform strain.", "The Debye temperature is that of a Debye spectrum with the same mean frequency, and can lie far from the usual one, which rests on the sound waves.", "The dispersion's lines are in the reciprocal axes of the conventional cell, and run from Γ up to the wave that doubles the primitive cell. A point with * is interpolated, which is least sure for the lowest branches, and can make a real mode imaginary. On a superlattice under 10 Å across, a low mode with * can be off by half or more, as one was in our test of HfVGe.", "The values leave out spin–orbit coupling.", "The remaining notes are on the crystal's structure and ground state.", "A real form can lie above another if it is made at high pressure or temperature. DFT can also misrank two forms, as r²SCAN puts rutile above anatase, and hcp Co above bcc.", "r²SCAN can give a metal moments that are too large, or that the real one lacks, and can choose the wrong order."], "caution": "The crystal's structure or ground state is in some doubt; see the notes after the results.", "structure": {"cell": {"a": 2.706, "c": 3.878}, "sites": [["V", "1a", 0, 0, 0], ["Pt", "1d", 0.5, 0.5, 0.5]], "relaxed_in": "r²SCAN", "starting_structure": "a measured one from the Crystallography Open Database"}, "values": {"has_imaginary_modes": false, "highest_frequency_cm-1": 308, "optical_frequencies_at_gamma_cm-1": [168, 168, 228], "frequencies_at_zone_boundary_cm-1": {"M": [83, 194, 194, 214, 244, 244], "Z": [85, 85, 100, 187, 187, 308], "R": [96, 99, 152, 157, 242, 250], "A": [97, 200, 200, 250, 250, 269], "X": [97, 103, 181, 184, 253, 256]}, "dispersion_cm-1": {"(ζ, 0, 0)": {"ζ = 0": [0, 0, 0, 168, 168, 228], "ζ = 1/8*": [47, 49, 76, 166, 178, 231], "ζ = 1/4*": [81, 83, 136, 167, 206, 241], "ζ = 3/8*": [95, 98, 170, 177, 239, 251], "ζ = 1/2": [97, 103, 181, 184, 253, 256]}, "(ζ, ζ, 0)": {"ζ = 0": [0, 0, 0, 168, 168, 228], "ζ = 1/8*": [64, 74, 98, 175, 178, 234], "ζ = 1/4": [90, 137, 155, 198, 211, 240], "ζ = 3/8*": [88, 179, 184, 227, 229, 237], "ζ = 1/2": [83, 194, 194, 214, 244, 244]}, "(0, 0, ζ)": {"ζ = 0": [0, 0, 0, 168, 168, 228], "ζ = 1/8*": [35, 35, 50, 171, 171, 239], "ζ = 1/4*": [62, 62, 82, 177, 177, 268], "ζ = 3/8*": [79, 79, 96, 184, 184, 296], "ζ = 1/2": [85, 85, 100, 187, 187, 308]}}, "density_of_states": {"bin_width_cm-1": 20, "percent_of_modes": [0, 0, 1, 4, 18, 5, 4, 6, 14, 12, 6, 10, 18, 2, 1, 0]}, "mean_frequency_cm-1": 173, "mean_frequency_by_element_cm-1": {"V": 217, "Pt": 128}, "debye_temperature_of_the_mean_frequency_K": 331, "widest_gap_cm-1": 0, "zero_point_energy_meV_per_atom": 32.1, "vibrational_free_energy_meV_per_atom": {"50 K": 32, "100 K": 29, "200 K": 11, "298 K": -17, "600 K": -147, "1000 K": -379}, "vibrational_entropy_J_per_K_mol_atoms": {"50 K": 2.6, "100 K": 10.0, "200 K": 23.2, "298 K": 32.2, "600 K": 49.1, "1000 K": 61.7}, "isochoric_heat_capacity_J_per_K_mol_atoms": {"50 K": 6.3, "100 K": 15.3, "200 K": 21.7, "298 K": 23.4, "600 K": 24.5, "1000 K": 24.8}, "isochoric_specific_heat_at_298_K_J_per_g_K": 0.19, "mean_on_site_force_constant_N_per_m": {"V": 146, "Pt": 212}, "rms_displacement_along_one_axis_at_298_K_Å": {"V": 0.063, "Pt": 0.058}, "rms_displacement_along_one_axis_at_0_K_Å": {"V": 0.04, "Pt": 0.028}, "rms_displacement_by_axis_at_298_K_Å": {"V": {"c": 0.057, "perpendicular to c": 0.066}, "Pt": {"c": 0.07, "perpendicular to c": 0.051}}}, "ground_state": {"method": "r²SCAN", "program": "dft", "energy_above_hull_meV_per_atom": 41, "magnetic_order": "antiferromagnetic"}, "notes_on_the_results": {"notes": ["The zone's boundary is listed only where a wave doubles the cell. The softest mode there has 100% of its kinetic energy on Pt, and moves the atoms mostly along c. Pt moves furthest.", "The spectrum has no gap wider than 6 cm⁻¹.", "The forces are those of its calculated antiferromagnetic order at 0 K.", "The remaining notes are on the crystal's structure and ground state.", "The crystal lies 41 meV per atom above another structure of this formula, one from the Materials Project in space group Pmma."]}, "run_times": {"this_property": ["r²SCAN single point (4 atoms, 3,920 k-points, spin-polarised): 23 s on 4 vCPUs (AMD EPYC).", "r²SCAN single point, 12 runs (spin-polarised): from 50 s (4 atoms, 3,920 k-points) to 3.6 min (8 atoms, 1,960 k-points) on 16 vCPUs (AMD EPYC), summing to 21 min.", "phonopy, phonon spectrum and thermal properties from given force constants (2 atoms): 2 s on 4 vCPUs (Intel Xeon).", "phonopy, phonon density of states from given force constants (2 atoms): 2 s on 4 vCPUs (Intel Xeon).", "phonopy, phonon dispersion from given force constants (2 atoms): 2 s on 4 vCPUs (Intel Xeon).", "Together these used 5.7 vCPU-hours."]}}